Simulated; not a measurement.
{"formula": "TlCeSe2", "space_group": "R-3m", "property": "refractive index and optical absorption", "method": {"name": "r²SCAN+rVV10 by independent particles, moved to HSE06's gap, without excitons, local fields, phonons or spin–orbit coupling", "program": "dft", "known_error": "We have no test on magnets, and in our tests on 54 other crystals with direct gaps over 1.2 eV, it missed the refractive index measured below the gap by 3% on average."}, "notes": ["Spin–orbit coupling, which is left out, splits a partly filled f shell, and may change the gap and this spectrum markedly.", "The onsets share the error of HSE06's gap. We have no test on such magnets, and in our tests on 44 magnetic insulators of 3d metals HSE06 missed the measured gap by 0.7 eV on average.", "The remaining notes are on the crystal's structure and ground state.", "r²SCAN leaves the 4f electron of trivalent Ce at the Fermi level, which can make an insulator a metal. A partly filled 4f shell has several states in r²SCAN, and a calculation can end in one that is up to 0.1 eV per atom above the lowest.", "r²SCAN+rVV10 can choose the wrong magnetic order, or give one to a crystal that really has none."], "caution": "Some of these results are doubtful; see the notes after them.", "structure": {"cell": {"a": 4.336, "c": 22.85}, "sites": [["Tl", "3a", 0, 0, 0], ["Ce", "3b", 0, 0, 0.5], ["Se", "6c", 0, 0, 0.2376]], "relaxed_in": "r²SCAN+rVV10", "starting_structure": "a calculated one from the Open Quantum Materials Database"}, "values": {"refractive_index_at_long_wavelengths": 2.53, "electronic_permittivity": 6.41, "refractive_index_at_589_nm": 2.72, "refractive_index_at_589_nm_by_polarisation": {"across c": 2.73, "along c": 2.7}, "birefringence_at_long_wavelengths": 0.005, "birefringence_at_589_nm": 0.037, "abbe_number": null, "onset_of_direct_absorption_at_1_per_μm_eV": 2.22, "onset_above_band_gap_eV": 0.11, "onset_of_direct_absorption_at_10_per_μm_eV": 4.03, "direct_absorption_at_589_nm_per_μm": 0, "efficiency_of_an_ideal_solar_cell_0.5_μm_thick_by_direct_absorption_percent": 11.8}, "ground_state": {"method": "r²SCAN+rVV10", "program": "dft", "energy_above_hull_meV_per_atom": 0, "magnetic_order": "antiferromagnetic", "kind_of_order_is_decided_in_this_method": false}, "notes_on_the_results": {"notes": ["Every transition is moved up by 1.17 eV, which makes the least direct gap 2.11 eV, as in HSE06. That is also its band gap.", "The transition across r²SCAN+rVV10's least direct gap is forbidden or nearly so: its Kane energy 2|p|²/m is under 0.01 eV. The first transition at that point whose mean Kane energy is 1 eV or more lies 2.47 eV higher.", "Some polarisation reaches 1 per μm at 2.13 eV, but from 2.34 to 2.52 eV none does, and only at 2.63 eV do they all. By axis, it is first reached at 2.16 eV across c and 2.60 eV along c. In between, the strongest absorption falls back to 0.31 per μm, at 2.46 eV.", "Up to 9 eV, the mean ε₂, smoothed by 0.1 eV, has peaks of 0.32 at 2.7 eV and 15 at 5.9 eV.", "The mean index rises by 0.1473 from 656 to 486 nm, for an Abbe number of 11.7, which doesn't count, since the crystal absorbs at or near those wavelengths.", "Sunlight (AM1.5G) offers 12.3 mA/cm² above the band gap of 2.11 eV, of which a film 500 nm thick on a mirror, with no reflection at its front, absorbs 7.1. With only the radiative loss of a perfect absorber with that gap, a film's efficiency would be 11.8%. That is as uncertain as the absorption near the edge.", "The shift exceeds the gap that it corrects, so the strength of the absorption near the edge is uncertain. Where that absorption is strong, the index is uncertain too, even at long wavelengths. In a magnet one shift for all transitions is crude, and those within an ion's own shell, which colour many such crystals, are missing. With Tl, spin–orbit coupling could lower the edge by anything from almost nothing to about 1.2 eV, and no value from this spectrum is corrected for that. If p, d or f levels of Tl form a band edge, spin–orbit coupling mixes them, which can brighten a weak or forbidden transition, though not one that parity forbids, and can shrink the spread between polarisations. r²SCAN+rVV10 misplaces the f levels of Ce, so the transitions from or to them are unreliable.", "The order of its spins splits polarisations that the given structure makes alike, so the spread of the onsets is unsure, and the birefringence may owe something to that order.", "A weaker band lies below the main absorption, and the onset at 1 per μm may be either's.", "The remaining notes are on the crystal's structure and ground state.", "The magnetic order is undecided, since the lowest states are too close to rank with confidence.", "Beside the open 4f shell of trivalent Ce, the gap in r²SCAN+rVV10 usually opens at the 4f levels, and one of this size was typically a third of HSE06's in our tests."]}, "run_times": {"this_property": ["HSE06 single point with band energies (8 atoms, 36 k-points, bands at 6 k-points, spin-polarised): 4.8 min on 16 vCPUs (AMD EPYC).", "r²SCAN+rVV10 single point with independent-particle optics, 2 runs (8 atoms, 196 k-points, spin-polarised): 51 s (1 k-point for the optics, 38 empty bands) and 5.5 min (68 empty bands, k·p interpolation between the k-points) on 16 vCPUs (AMD EPYC).", "Together these used 3.0 vCPU-hours."]}}